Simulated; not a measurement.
{"formula": "RaCoO2Cl", "space_group": "Cmcm", "property": "refractive index and optical absorption", "method": {"name": "r²SCAN+U by independent particles, moved to HSE06's gap, without excitons, local fields, phonons or spin–orbit coupling", "program": "dft", "known_error": "We have no test on magnets, and in our tests on 54 other crystals with direct gaps over 1.2 eV, it missed the refractive index measured below the gap by 3% on average."}, "notes": ["In a magnet one shift for all transitions is crude, and those within an ion's own shell, which colour many such crystals, are missing.", "The onsets share the error of HSE06's gap. In our tests on 44 magnetic insulators of 3d metals, HSE06 missed the measured gap, mostly an edge of absorption, by 0.7 eV on average, and was usually too wide.", "Coordinates of k are in the reciprocal axes of the conventional cell.", "The remaining notes are on the crystal's structure and ground state.", "Nearly all the compounds of Ra from which the hull is built are copies of like elements' compounds, so a missing competing phase is likelier than usual.", "In our tests on oxides, the gap in r²SCAN with a U missed measured ones by 0.5 eV on average, and was about as often too wide as too narrow.", "r²SCAN+U can choose the wrong magnetic order, or give one to a crystal that really has none."], "structure": {"cell": {"a": 5.878, "b": 13.921, "c": 5.408}, "sites": [["Ra", "4c", 0, 0.1283, 0.25], ["Co", "4c", 0, 0.4927, 0.25], ["O", "8e", 0.2906, 0, 0], ["Cl", "4c", 0, 0.7417, 0.25]], "relaxed_in": "r²SCAN+U (U = 2.3 eV on Co)", "starting_structure": "a guess, made by putting other elements into another crystal's structure, with its cell estimated from like compounds, by learned potentials and a fit to DFT's volumes"}, "values": {"refractive_index_at_long_wavelengths": 1.82, "electronic_permittivity": 3.32, "refractive_index_at_589_nm": 1.87, "refractive_index_at_589_nm_by_polarisation": {"along a": 1.91, "along b": 1.69, "along c": 1.99}, "birefringence_at_long_wavelengths": 0.263, "birefringence_at_589_nm": 0.305, "abbe_number": 25, "onset_of_direct_absorption_at_1_per_μm_eV": 3.71, "onset_above_band_gap_eV": 0.0, "onset_of_direct_absorption_at_10_per_μm_eV": 4.91, "direct_absorption_at_589_nm_per_μm": 0, "efficiency_of_an_ideal_solar_cell_0.5_μm_thick_by_direct_absorption_percent": 0.5}, "ground_state": {"method": "r²SCAN+U", "program": "dft", "energy_above_hull_meV_per_atom": 12, "magnetic_order": "antiferromagnetic"}, "notes_on_the_results": {"notes": ["Every transition is moved up by 1.52 eV, which makes the least direct gap 3.71 eV, as in HSE06. That is also its band gap.", "The transition across r²SCAN+U's least direct gap, at the zone-boundary point k = (0.5, 0.5, 0.5), is weak: its Kane energy 2|p|²/m is 0.18 eV, as a mean over polarisations (0.54 along a, 0.00 along b and 0.00 along c). The first transition at that point whose mean Kane energy is 1 eV or more lies 1.27 eV higher.", "Some polarisation reaches 1 per μm at 3.71 eV, and at 5.14 eV all of them do, a spread of 1.43 eV. By axis, it is first reached at 3.71 eV along a, 5.14 eV along b and 4.48 eV along c.", "Up to 11 eV, the mean ε₂, smoothed by 0.1 eV, has 5 peaks, of which the lowest in energy and the most prominent are 0.49 at 3.9 eV, 3.8 at 5.1 eV, 2.3 at 7.1 eV and 4.2 at 10.0 eV.", "The remaining notes are on the crystal's structure and ground state.", "Two compounds that might be among its lowest competing phases, Ra₅Co₅O₁₃Cl (structure by analogy, space group P6_3/mmc, with 48 atoms in its primitive cell) and Ra₂Co₄O₇Cl (structure by analogy, space group R-3m, with 28 atoms in its primitive cell), went uncalculated, so the energy above the hull may be too low."]}, "run_times": {"this_property": ["HSE06 single point with band energies (10 atoms, 36 k-points, bands at 3 k-points, spin-polarised): 48 s on 16 vCPUs (Intel Xeon).", "r²SCAN+U single point with independent-particle optics, 2 runs (10 atoms, 200 k-points, spin-polarised): 73 s (1 k-point for the optics, 38 empty bands) and 22 min (62 empty bands, k·p interpolation between the k-points) on 4 vCPUs (AMD EPYC).", "Together these used 1.7 vCPU-hours."]}}